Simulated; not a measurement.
{"formula": "EuAl2S4", "space_group": "Cccm", "property": "magnetic ordering temperature, exchange couplings and magnons", "method": {"name": "r²SCAN+U (U = 5.4 eV on Eu) linear response, with a classical Monte Carlo", "program": "The DFT code and UppASD 6.0.2", "known_error": "It gave 0.5 to 2.9 times the measured one, and came within a quarter for none."}, "notes": ["These values belong to the calculated collinear order, which may well not be the real one, and another order would have others.", "The spins are turned slightly, with all the electrons free to relax, and the energy is mapped on E = −Σ J e·e over pairs of unit vectors, so a positive J favours parallel spins.", "The model leaves out anisotropy, which can hold a collinear order against a small gain.", "The Curie–Weiss temperature is much rougher than an ordering temperature, and can have the wrong sign where couplings compete.", "A coupling's neighbours are the number of such pairs that an atom of its first site has, on average.", "With the same couplings, quantum spins S would have mean-field and Curie–Weiss temperatures (S + 1)/S times as large as these classical ones.", "The model leaves out the spins' dipolar energy, which matters where they order at a few kelvin.", "With a U the couplings and magnons may still be too strong. Classical spins order too low, which can hide that in the temperature.", "The remaining notes are on the crystal's structure and ground state.", "r²SCAN can make the volume of a compound of divalent Eu 5% too small.", "r²SCAN puts europium's filled 4f states too high, so the real gap may be much wider than r²SCAN's.", "r²SCAN can choose the wrong magnetic order, or give one to a crystal that really has none."], "caution": "Some of these results are doubtful; see the notes after them.", "structure": {"cell": {"a": 5.941, "b": 10.419, "c": 10.451}, "sites": [["Eu", "4a", 0, 0, 0.25], ["Al", "8l", 0.0011, 0.2611, 0], ["S", "8k", 0.25, 0.25, 0.1635], ["S", "8l", 0.2332, 0.9129, 0]], "relaxed_in": "r²SCAN", "starting_structure": "a calculated one from the Materials Project"}, "values": {"curie_temperature_K": null, "mean_field_temperature_K": null, "curie_weiss_temperature_K": -0.35, "model_keeps_the_order": false, "magnon_bandwidth_meV": null, "mean_spins_with_what_they_induce_μB": {"Eu": 7.0}, "chief_couplings": [{"pair": "Eu–Eu", "distance_Å": 5.23, "neighbours": 2, "J_meV": 0.07}, {"pair": "Eu–Eu", "distance_Å": 6.0, "neighbours": 4, "J_meV": -0.05}]}, "ground_state": {"method": "r²SCAN", "program": "dft", "energy_above_hull_meV_per_atom": 0, "magnetic_order": "ferromagnetic", "kind_of_order_is_decided_in_this_method": false}, "notes_on_the_results": {"notes": ["Europium's couplings are weak, so they can be sensitive to the PAW data, to the U, and to the orbitals on which that acts, which here are orthogonalised pseudo-atomic ones.", "In this calculation it is an insulator.", "All of one atom's couplings add up to: Eu −0.09 meV. The model fades them out between 7 and 14 Å, and each sum is of the faded ones, though the chief couplings are given whole. Couplings that aren't listed change these sums markedly.", "Cooled in UppASD, the model ends in another collinear order, 0.25 meV per spin below this order. In that state the Eu–Eu pairs at 6.00 Å that are parallel in this order have a mean cosine of −1.00, and the Eu–Eu pairs at 7.95 Å that are parallel in this order have a mean cosine of −1.00.", "In a classical Monte Carlo (UppASD) the cooled state orders at 1.2 K, against 1.6 K in mean field. Since that state isn't the collinear order that was calculated, neither of its temperatures is given as a value. Couplings from small turns may not hold so far from the calculated order, so they suggest only that turning some spins would lower it.", "The response is on a k-mesh of 75 points, with a smearing of 0.05 eV.", "The remaining notes are on the crystal's structure and ground state.", "The magnetic order is undecided, since the lowest states are too close to rank with confidence.", "The gap depends on the order: in r²SCAN and on the same k-points, another state, with opposed spins and no net moment, has a gap that is 0.10 eV wider."]}, "run_times": {"this_property": ["r²SCAN+U single point (14 atoms, 48 k-points, spin-polarised, light settings): 15 s on 4 vCPUs (AMD EPYC).", "r²SCAN+U single point with exchange couplings (14 atoms, 75 k-points, spin-polarised): 13 min on 4 vCPUs (Intel Xeon).", "UppASD, classical Heisenberg Monte Carlo temperature scan with the model's ground state (2 spins and 70 couplings per cell, supercells of some thousands of spins): 97 s on 2 vCPUs (AMD EPYC).", "Together these used 58 vCPU-minutes."]}}